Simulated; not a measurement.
{"material": "Ho on BP(110)", "family": "semiconductors under one contact", "design": {"semiconductor": "BP", "face": "(110)", "contact": "Ho"}, "name": "Ho on BP(110)", "semiconductor": "BP", "semiconductor_face": "(110)", "contact": "Ho", "contact_structure": "hcp", "contact_space_group": "P6_3/mmc", "spin": "none, so any magnetic order is left out", "terminating_element": null, "segregated_element": null, "method": "Periodic cells of alternating semiconductor and contact, each with two interfaces and its own orientation of the contact, which takes the strain. The learned potential PET-MAD chose each cell's endings and arrangement. Our DFT code then relaxed all but the semiconductor's middle in r²SCAN (PAW, 480 eV). A barrier joins r²SCAN's Fermi level to the bulk's HSE06 band edges through the electrostatic potential in that middle, with spin–orbit coupling in the valence edge. It and the interface energy are means of the cell's two interfaces. The interface energy is against the bulk semiconductor and the strained contact, whose strain energy is the learned potential's, at the chemical potentials given, which are in the middle of any range that is left free, and against the pure element for any added atoms. That with no reservoir has each cell at the potentials that favour it least, of those that the two crystals allow. A relaxation has settled once its forces are under 0.12 eV/Å and the next step promises under 0.03 eV, or once they are under 0.35 eV/Å and two steps have gained under 0.03 eV.", "check_against_measurements": {"summary": "The calculated electron barriers were compared with 84 published values, for cleanly laid metals and a few silicides on 16 semiconductors, and their difference between two semiconductors under one contact was 0.42 eV off (root mean square), or 0.38 eV without two partly finished cases. Diamond, SiC, GaN and ZnO were then set aside, as their barriers had been 0.6 to 1.2 eV off in separate checks of changing the contact, and on the other eleven it was 0.30 eV off, against 0.58 eV for predicting none, with barriers that were 0.16 eV too low on average, and nearly 0.4 eV on ZnS, ZnTe and CdTe. The difference between two contacts on one III–V crystal was worse than predicting none, and so was that between two nitrides or other such compounds on Si or Ge. On Ge, counting a later comparison, six of the seven contacts that were calculated under 0.35 eV measure 0.49 to 0.60. The ordered alloys, InAs, GaSb, AlSb, AlP, BP, BAs, BeTe, CdSe, the polar faces of CdS, compound contacts on any of these but Si and Ge, hole barriers, interface energies and the effect of changing the face are unchecked.", "properties": {"electron barrier": {"bar": "missed, with an error in a change of 0.42 eV, against a bar of 0.40 and 1.50 for predicting no change, once two partly finished cases are counted", "least_change_taken_as_resolved": "0.45 eV"}}, "failed": {"a barrier's change between two contacts on one III–V crystal": "an error in a change of 0.22 eV, against a bar of 0.40 and 0.17 for predicting no change", "a barrier's change between two nitrides or other such compounds on Si or Ge": "an error in a change of 0.36 eV, against a bar of 0.40 and 0.26 for predicting no change"}}, "known_limit": "Where our DFT code holds a lanthanide's 4f shell in the core, it uses pslibrary's PAW files with an added f projector. That projector was set by agreement with VASP, so a repeat in VASP isn't wholly independent.", "notes": ["the 4f electrons of Ho are held in the core, as for a trivalent atom", "every interface is clean and at 0 K; the search lets the outer 3 to 4 Å of each crystal mix, which for a reactive metal can take up most or all of the contact, as that may be only 11 Å thick", "the search is short and can miss the lowest arrangement, and the barriers have no image lowering or band bending", "the k-mesh is shifted to leave out the zone's centre, so states at a band's very edge aren't sampled; a negative barrier means that the Fermi level lies in the band, and its size is rough", "VASP supplied the band edges' small steps from the k-mesh to the true extrema, and the spin–orbit shift", "the learned potential was given Y in place of Ho"], "caution": "Some of these results are doubtful; see the notes after them.", "electron_barrier_eV": 1.28, "hole_barrier_eV": 0.66, "hse06_band_gap_eV": 1.95, "interface_energy_J_per_m2": -1.99, "interface_energy_with_no_reservoir_J_per_m2": -1.45, "values_are": "means over the cells", "cells_without_a_result": 0, "barrier_standard_error_eV": 0.14, "barrier_standard_error_is": "from the 0.14 eV by which such a contact's cells usually scatter", "chemical_potentials_against_the_elements_eV": {"B": -0.48, "P": -0.48, "Ho": 0.0}, "cells": [{"contact_face": "(10-10)", "contact_strains_percent": [2.6, -5.9], "area_angstrom2": 58.1, "formula": "B49Ho28P57", "electron_barrier_eV": 1.28, "hole_barrier_eV": 0.66, "interface_energy_J_per_m2": -1.99, "rough_electron_barriers_at_the_semiconductors_upper_and_lower_faces_from_the_field_in_its_middle_eV": [1.22, 1.35], "k_mesh": [4, 4, 1], "largest_force_eV_per_angstrom": 0.073, "relaxation_settled": true, "thickest_mixed_layer_angstrom": 5.7, "contact_atoms": 28, "contact_atoms_over_3.6_angstrom_from_the_semiconductors": 3, "structure_from_the_learned_potential": {"lattice_angstrom": [[6.409, 0.0, 0.0], [0.0, 9.064, 0.0], [-1.432, 1.995, 36.767]], "species": ["P", "Ho", "Ho", "P", "Ho", "Ho", "P", "Ho", "Ho", "Ho", "Ho", "Ho", "P", "P", "B", "B", "P", "P", "B", "B", "B", "P", "P", "B", "P", "B", "P", "P", "P", "B", "B", "B", "P", "B", "P", "B", "P", "B", "P", "B", "P", "B", "P", "B", "P", "B", "P", "B", "P", "B", "P", "B", "P", "B", "P", "B", "P", "B", "P", "B", "P", "B", "P", "B", "P", "B", "P", "B", "P", "B", "P", "B", "P", "B", "P", "B", "P", "B", "P", "B", "P", "B", "P", "B", "P", "B", "P", "B", "P", "B", "P", "B", "P", "B", "P", "B", "B", "B", "B", "P", "P", "P", "P", "B", "B", "B", "P", "B", "P", "P", "P", "Ho", "Ho", "Ho", "Ho", "P", "P", "P", "P", "Ho", "Ho", "Ho", "Ho", "Ho", "Ho", "Ho", "Ho", "Ho", "Ho", "Ho", "Ho", "Ho", "Ho", "Ho"], "cartesian_positions_angstrom": [[3.475, 8.7, -16.291], [4.75, 5.893, -15.934], [0.633, 3.375, -14.671], [4.15, 3.773, -14.025], [3.204, 0.745, -13.706], [6.32, 6.209, -12.86], [0.144, 1.13, -12.851], [3.075, 6.046, -12.728], [4.888, 3.172, -11.297], [1.601, 3.087, -11.206], [1.614, 8.729, -10.824], [4.834, 8.784, -10.886], [4.815, 5.845, -10.532], [1.528, 5.821, -10.486], [3.19, 4.815, -10.378], [4.811, 2.163, -8.877], [0.001, 3.281, -8.872], [3.222, 3.358, -8.859], [1.606, 2.173, -8.856], [1.583, 6.823, -8.796], [4.835, 6.822, -8.808], [6.407, 7.983, -8.753], [3.22, 7.962, -8.747], [6.415, 4.523, -7.272], [4.803, 1.149, -7.227], [3.218, 4.552, -7.227], [4.827, 5.661, -7.238], [1.6, 5.656, -7.238], [1.632, 1.143, -7.227], [6.415, 0.033, -7.166], [3.219, -0.001, -7.156], [4.817, 6.794, -5.612], [3.212, 3.412, -5.613], [4.813, 2.278, -5.617], [3.203, 7.923, -5.584], [1.597, 6.783, -5.615], [0.007, 3.405, -5.626], [1.608, 2.272, -5.615], [0.008, 7.943, -5.595], [0.0, 0.0, -4.006], [4.807, 5.665, -4.006], [0.0, 4.532, -4.006], [4.807, 1.133, -4.006], [3.205, 0.0, -4.006], [1.602, 5.665, -4.006], [3.205, 4.532, -4.006], [1.602, 1.133, -4.006], [1.602, 2.266, -2.403], [0.0, 7.931, -2.403], [1.602, 6.798, -2.403], [0.0, 3.399, -2.403], [4.807, 2.266, -2.403], [3.205, 7.931, -2.403], [4.807, 6.798, -2.403], [3.205, 3.399, -2.403], [3.205, 4.532, -0.801], [1.602, 1.133, -0.801], [3.205, 9.064, -0.801], [1.602, 5.665, -0.801], [6.409, 4.532, -0.801], [4.807, 1.133, -0.801], [6.409, 9.064, -0.801], [4.807, 5.665, -0.801], [4.807, 6.798, 0.801], [3.205, 3.399, 0.801], [4.807, 2.266, 0.801], [3.205, 7.931, 0.801], [1.602, 6.798, 0.801], [0.0, 3.399, 0.801], [1.602, 2.266, 0.801], [0.0, 7.931, 0.801], [0.0, 0.0, 2.403], [4.807, 5.665, 2.403], [0.0, 4.532, 2.403], [4.807, 1.133, 2.403], [3.205, 0.0, 2.403], [1.602, 5.665, 2.403], [3.205, 4.532, 2.403], [1.602, 1.133, 2.403], [1.602, 2.266, 4.006], [0.0, 7.931, 4.006], [1.602, 6.798, 4.006], [0.0, 3.399, 4.006], [4.807, 2.266, 4.006], [3.205, 7.931, 4.006], [4.807, 6.798, 4.006], [3.205, 3.399, 4.006], [3.203, 4.537, 5.604], [1.6, 1.138, 5.617], [3.204, 0.015, 5.602], [1.6, 5.67, 5.623], [0.002, 4.529, 5.598], [4.811, 1.133, 5.617], [0.002, -0.014, 5.621], [4.81, 5.662, 5.612], [1.588, 2.278, 7.202], [4.817, 2.274, 7.212], [1.599, 6.802, 7.219], [4.796, 6.809, 7.205], [3.2, 7.937, 7.223], [3.202, 3.392, 7.238], [6.406, 3.394, 7.225], [6.408, 7.91, 7.252], [3.211, 0.066, 8.721], [6.4, 4.616, 8.693], [0.013, -0.038, 8.816], [1.597, 1.11, 8.826], [3.186, 4.552, 8.764], [4.828, 1.097, 8.858], [1.617, 5.649, 8.848], [4.763, 5.654, 8.857], [3.168, 7.446, 10.613], [3.203, 2.632, 10.648], [0.08, 1.054, 11.216], [-0.027, 5.556, 11.147], [5.158, 3.287, 12.567], [5.034, 7.149, 13.041], [2.555, 0.465, 12.362], [1.146, 3.428, 12.456], [3.158, 5.024, 13.312], [4.625, 1.079, 14.156], [1.13, 7.841, 13.961], [6.349, 4.779, 14.792], [1.563, 1.859, 14.737], [4.146, 7.197, 15.71], [3.563, 3.764, 16.664], [6.287, 0.01, 17.096], [1.658, 6.4, 17.662], [5.083, 5.919, 18.682], [0.28, 2.936, 18.237], [3.133, 0.762, 18.014], [2.45, 4.454, 20.246], [4.824, 2.073, 21.252], [0.218, 8.514, 20.428]]}, "structure_relaxed_in_r2scan": {"lattice_angstrom": [[6.409, 0.0, 0.0], [0.0, 9.064, 0.0], [-1.331, 1.812, 36.256]], "species": ["P", "Ho", "Ho", "P", "Ho", "Ho", "P", "Ho", "Ho", "Ho", "Ho", "Ho", "P", "P", "B", "B", "P", "P", "B", "B", "B", "P", "P", "B", "P", "B", "P", "P", "P", "B", "B", "B", "P", "B", "P", "B", "P", "B", "P", "B", "P", "B", "P", "B", "P", "B", "P", "B", "P", "B", "P", "B", "P", "B", "P", "B", "P", "B", "P", "B", "P", "B", "P", "B", "P", "B", "P", "B", "P", "B", "P", "B", "P", "B", "P", "B", "P", "B", "P", "B", "P", "B", "P", "B", "P", "B", "P", "B", "P", "B", "P", "B", "P", "B", "P", "B", "B", "B", "B", "P", "P", "P", "P", "B", "B", "B", "P", "B", "P", "P", "P", "Ho", "Ho", "Ho", "Ho", "P", "P", "P", "P", "Ho", "Ho", "Ho", "Ho", "Ho", "Ho", "Ho", "Ho", "Ho", "Ho", "Ho", "Ho", "Ho", "Ho", "Ho"], "cartesian_positions_angstrom": [[3.239, 8.561, -16.271], [4.434, 5.691, -15.76], [0.361, 3.446, -14.356], [3.286, 3.344, -13.885], [2.769, 0.498, -13.712], [6.43, 6.708, -12.766], [0.114, 0.987, -12.75], [3.15, 5.911, -12.697], [4.87, 3.175, -11.296], [1.639, 3.135, -11.238], [1.58, 8.933, -10.611], [4.749, 8.905, -10.762], [4.864, 5.916, -10.54], [1.549, 5.883, -10.517], [3.225, 4.837, -10.402], [4.818, 2.164, -8.927], [0.015, 3.296, -8.888], [3.23, 3.397, -8.875], [1.626, 2.178, -8.901], [1.565, 6.811, -8.781], [4.818, 6.805, -8.781], [6.379, 7.956, -8.698], [3.204, 7.909, -8.695], [6.409, 4.499, -7.285], [4.79, 1.148, -7.249], [3.207, 4.53, -7.246], [4.818, 5.64, -7.222], [1.589, 5.642, -7.223], [1.622, 1.146, -7.242], [6.406, 0.039, -7.158], [3.205, 0.002, -7.146], [4.814, 6.79, -5.613], [3.203, 3.405, -5.621], [4.802, 2.27, -5.626], [3.207, 7.921, -5.584], [1.599, 6.79, -5.613], [-0.001, 3.4, -5.633], [1.604, 2.271, -5.622], [0.002, 7.939, -5.591], [0.0, 0.0, -4.006], [4.807, 5.665, -4.006], [0.0, 4.532, -4.006], [4.807, 1.133, -4.006], [3.205, 0.0, -4.006], [1.602, 5.665, -4.006], [3.205, 4.532, -4.006], [1.602, 1.133, -4.006], [1.602, 2.266, -2.403], [0.0, 7.931, -2.403], [1.602, 6.798, -2.403], [0.0, 3.399, -2.403], [4.807, 2.266, -2.403], [3.205, 7.931, -2.403], [4.807, 6.798, -2.403], [3.205, 3.399, -2.403], [3.205, 4.532, -0.801], [1.602, 1.133, -0.801], [3.205, 9.064, -0.801], [1.602, 5.665, -0.801], [6.409, 4.532, -0.801], [4.807, 1.133, -0.801], [6.409, 9.064, -0.801], [4.807, 5.665, -0.801], [4.807, 6.798, 0.801], [3.205, 3.399, 0.801], [4.807, 2.266, 0.801], [3.205, 7.931, 0.801], [1.602, 6.798, 0.801], [0.0, 3.399, 0.801], [1.602, 2.266, 0.801], [0.0, 7.931, 0.801], [0.0, 0.0, 2.403], [4.807, 5.665, 2.403], [0.0, 4.532, 2.403], [4.807, 1.133, 2.403], [3.205, 0.0, 2.403], [1.602, 5.665, 2.403], [3.205, 4.532, 2.403], [1.602, 1.133, 2.403], [1.602, 2.266, 4.006], [0.0, 7.931, 4.006], [1.602, 6.798, 4.006], [0.0, 3.399, 4.006], [4.807, 2.266, 4.006], [3.205, 7.931, 4.006], [4.807, 6.798, 4.006], [3.205, 3.399, 4.006], [3.203, 4.521, 5.616], [1.601, 1.139, 5.619], [3.213, 0.011, 5.608], [1.613, 5.678, 5.61], [0.006, 4.558, 5.596], [4.823, 1.142, 5.616], [0.005, -0.007, 5.627], [4.801, 5.669, 5.615], [1.592, 2.268, 7.222], [4.832, 2.284, 7.206], [1.612, 6.82, 7.195], [4.821, 6.81, 7.203], [3.218, 7.957, 7.248], [3.213, 3.383, 7.238], [6.421, 3.415, 7.218], [6.412, 7.924, 7.272], [3.217, 0.111, 8.773], [6.443, 4.74, 8.603], [-0.026, -0.101, 8.911], [1.542, 1.094, 8.822], [3.227, 4.467, 8.832], [4.827, 1.152, 8.809], [1.711, 5.653, 8.823], [4.758, 5.625, 8.858], [3.205, 7.463, 10.549], [3.048, 2.5, 10.661], [-0.126, 1.157, 11.17], [0.055, 6.211, 10.931], [4.273, 2.858, 13.277], [4.863, 7.002, 13.011], [2.255, 0.311, 12.199], [0.838, 3.709, 11.892], [2.832, 5.132, 13.14], [4.317, 0.388, 14.171], [1.006, 7.787, 13.917], [6.098, 4.837, 14.218], [1.278, 2.04, 14.133], [4.244, 6.793, 15.868], [3.717, 3.396, 16.12], [6.609, -0.244, 16.715], [1.456, 5.85, 17.054], [5.107, 5.32, 18.658], [0.297, 2.564, 17.831], [3.418, 0.521, 17.778], [2.174, 4.149, 19.821], [4.613, 1.956, 20.731], [-0.021, 8.258, 19.986]]}}], "notes_on_the_results": {"notes": ["in cell 1 the two interfaces together are rich in the semiconductor's anions, as the search could choose among a face's endings and add atoms; a real contact with fewer to draw on could have another barrier", "in its cell the two crystals have mixed, so the interface isn't abrupt: the barrier there is that of the mixed layer found, and not of the contact's own crystal and face, and the interface energy includes the heat of that reaction, as far as this thin cell and short search let it go", "the search could add or remove atoms at the chemical potentials given, as if from a reservoir, and the interface energy includes what that gained; had the two crystals been their only source, with pure elements left over, the same cells would give −1.45 J/m², or less if those elements reacted in turn", "in cell 1 the thin contact has sheared, changed its structure or lost its order, as most atoms in its middle have left its crystal's sites, and the interface energy includes what that gained"]}, "run_times": ["structure search with the learned potential PET-MAD, 2 runs (127 to 134 atoms): 526 to 717 s each on 16 vCPUs (AMD EPYC).", "r²SCAN relaxation in our DFT code (134 atoms): 302 s on 16 vCPUs (AMD EPYC).", "r²SCAN single point in our DFT code (134 atoms): 492 s on 16 vCPUs (AMD EPYC)."]}